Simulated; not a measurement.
{"formula": "Mn3N2", "space_group": "I4/mmm", "property": "magnetocrystalline anisotropy and orbital moments", "method": {"name": "r²SCAN with spin–orbit coupling, in the projected form, by second variation, summed by tetrahedra", "program": "dft", "known_error": "On 20 ferromagnetic metals in our tests, given their measured structures and orders, it had the measured easy direction for 16 and the anisotropy constant within a factor of two for 10, but another order can reverse its sign. r²SCAN has no unique form for spins that can tilt. On 60 random magnets with small cells, in the DFT code but with smearing, older PAW data and coarser k-meshes, the spin–orbit part in its multicollinear form, which we trust less, differed from the projected form's by a median of 21%, and had the other sign for 6. In the projected form, second variation came within 10% of self-consistent runs for 56 of the 58 of those that had both."}, "notes": ["The anisotropy is for 0 K, and includes the dipolar energy. We haven't tested the orbital moments against measurements.", "The remaining notes are on the crystal's structure and ground state.", "r²SCAN can give a metal moments that are too large, or that the real one lacks, and can choose the wrong order.", "r²SCAN's large moments on Mn made several metals' volumes over 5% too large in our tests."], "values": {"anisotropy_constant_MJ_per_m3": -1.78, "anisotropy_energy_meV_per_magnetic_atom": -0.2, "easy_plane_at_right_angles_to": "c", "direction_is_clear_of_the_k_point_error": true, "orbital_moments_μB": {"spins along c": {"Mn1": 0.009, "Mn2": -0.002, "N": -0.004}, "spins along a": {"Mn1": 0.003, "Mn2": 0.0, "N": 0.001}}}, "structure": {"cell": {"a": 2.961, "c": 12.063}, "sites": [["Mn", "2a", 0, 0, 0], ["Mn", "4e", 0, 0, 0.3336], ["N", "4e", 0, 0, 0.1603]], "relaxed_in": "r²SCAN", "starting_structure": "a calculated one from the Materials Project"}, "measured": ["The measured direction of the moments is in the basal plane, at room temperature, by neutron diffraction, on a powder (Leineweber et al., Journal of Materials Chemistry, 2000).", "A measured direction is that of the real order, which may not be the calculated one, and can change with temperature."], "ground_state": {"method": "r²SCAN", "program": "dft", "energy_above_hull_meV_per_atom": 0, "magnetic_order": "antiferromagnetic"}, "notes_on_the_results": {"notes": ["In the calculated order, spins are opposed in all of the Mn1–Mn2 pairs at 2.90 Å and in all of the Mn2–Mn2 pairs at 2.91 Å. An element's sites are numbered as they come in the structure. The real crystal's pattern can be another.", "Spin–orbit coupling is added to the collinear state by second variation. In r²SCAN the spin moments within atomic spheres are Mn1 ±3.12, Mn2 ±3.40 μB.", "The spins lie in the plane at right angles to c. Along c they cost 0.196 meV per magnetic atom more, so K = −1.78 MJ/m³, to within about 0.01 from the k-points and how they are summed.", "In meV per magnetic atom, the energy along a less that along c is made of −0.073 from spin–orbit coupling in second variation with smearing, −0.003 from removing the smearing and −0.121 from the dipolar fields between the atoms (without a sample's shape). Half the change in each element's spin–orbit energy is Mn −0.075, N +0.002. That splits what two elements cause together equally between them, and would add up to the first part if second order were exact.", "Orbital moments are means over a site's atoms, projected on orthogonalised (Löwdin) atomic orbitals, in second variation, and positive where parallel to the atom's spin.", "The dipolar part is summed over the spin density of the run without spin–orbit coupling. It leaves out each atom's field on itself, taking an atom to be all the points that lie nearest to it. With touching spheres as the atoms, it would be −0.123 meV per magnetic atom, in place of −0.121.", "In its projected form, r²SCAN sees the spin density only along the direction that is being tested, so a tilt of the spins away from that direction has no exchange field.", "The finest k-mesh has 4,056 points. The directions' energies are summed on it by tetrahedra, which have no smearing but converge more slowly with the k-mesh. The density, the spin and orbital moments and the elements' shares have a Gaussian smearing of 0.1 eV. The PAW data and the cutoff, of 561 eV, are the defaults of the DFT code."]}, "run_times": {"this_property": ["r²SCAN single point (10 atoms, 507 k-points, spin-polarised): 23 s on 4 vCPUs (Intel Xeon).", "NumPy and SciPy, dipolar sum over the spin density: 5 s on 4 vCPUs (Intel Xeon).", "r²SCAN single point with force-theorem magnetic anisotropy, continued from the converged state (10 atoms, 507 k-points, 4,056-point k-mesh for the non-self-consistent bands, spin-polarised): 5.4 min on 4 vCPUs (Intel Xeon).", "Together these used 24 vCPU-minutes."]}}